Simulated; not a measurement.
{"formula": "NiPd3Pt4", "space_group": "C2/m", "property": "band gap", "method": {"name": "HSE06, without phonons or spin–orbit coupling", "program": "dft", "known_error": "In our tests HSE06 closed several narrow gaps, of up to 0.3 eV, and an optical one of 0.75 eV. A zero can also be false where the real crystal has a lower symmetry."}, "notes": ["The remaining notes are on the crystal's structure and ground state.", "r²SCAN can give a metal moments that are too large, or that the real one lacks, and can choose the wrong order."], "values": {"band_gap_eV": 0.0}, "structure": {"cell": {"a": 8.737, "b": 3.872, "c": 7.775, "beta": 116.67}, "sites": [["Ni", "2a", 0, 0, 0], ["Pd", "2c", 0, 0, 0.5], ["Pd", "4i", 0.4985, 0, 0.7551], ["Pt", "4i", 0.247, 0, 0.368], ["Pt", "4i", 0.2516, 0, 0.8789]], "relaxed_in": "r²SCAN", "starting_structure": "a calculated one from the Alexandria database"}, "ground_state": {"method": "r²SCAN", "program": "dft", "energy_above_hull_meV_per_atom": 28, "band_gap_eV": 0.0, "band_gap_with_spin_orbit_eV": 0.0, "magnetic_order": "ferromagnetic"}, "notes_on_the_results": {"notes": ["Neither spin has a gap at the Fermi level in HSE06."]}, "run_times": {"this_property": ["HSE06 single point with band energies (8 atoms, 144 k-points, bands at 12 k-points, spin-polarised): 61 s on 16 vCPUs (AMD EPYC).", "HSE06 single point (8 atoms, 144 k-points, spin-polarised): 54 s on 16 vCPUs (AMD EPYC).", "Together these used 31 vCPU-minutes."]}}